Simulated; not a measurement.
{"material": "amorphous Si₀.₉Al₀.₁O₁.₆₇N₀.₁₉ on InP", "family": "amorphous insulators on silicon, germanium and other cubic channels", "design": {"channel": "InP", "host": "Si", "guest": "Al", "share": 0.1, "nitrogen": 0.1}, "what": "one cell of amorphous Si₀.₉Al₀.₁O₁.₆₇N₀.₁₉", "formula": "Al4N8O68Si37", "method": "Quenched from the melt with the learned potential PET-MAD, which also gave the vibrations, and relaxed with its cell in r²SCAN (our DFT code). The gap with vibrations is from one snapshot, so its difference from the gap at rest is noisy. A gap is at Γ. It passes over one filled level for every 20 anions, and up to as many empty ones that are spread over fewer than ten atoms. The optical permittivity is from r²SCAN in VASP.", "check_against_measurements": {"summary": "This method failed its check, against internal photoemission from one group on 12 channels and photoemission from seven groups on silicon. Between channels, a change in the insulator's conduction edge over the channel's valence edge was 0.68 eV off (root mean square), where 0.5 was allowed and predicting no change gives 0.70. A change of insulator was 0.69 eV off for electrons, against 0.64, and 0.87 for holes, against 0.92. Without silica, both were about twice as far off as predicting no change. Against internal photoemission, the conduction edges of insulators other than silica lay 0.5 eV too low on silicon, on average, and 0.5 eV too high on germanium. Barriers for holes were 0.7 eV too high on average, and Al₂O₃'s and HfO₂'s on silicon 0.9 to 2.3 eV too high. Nine of the alloy channels weren't compared, SiGe among them. The channel's gap, which the barrier for electrons subtracts, is unchecked, as are the density, the permittivity and the bonds.", "properties": {}}, "caveats": ["By our own rule, a cell is partly crystallised if its cations' strongest Bragg peak is over half a perfect crystal's. Glassy ones have 0.15 to 0.4 of it, and some lie between.", "The hybrid's gaps of these glasses can miss those of real films by about 2 eV either way. Silica's is 9.9 eV against a measured 8.9 (Afanas'ev and Stesmans, 2000)."], "quench_ps": 13.8, "partly_crystallised": false, "density_g_cm3": 2.211, "optical_permittivity_zz": 2.245, "gap_ev": {"r2scan": 5.06, "hse06": 5.974, "dielectric_dependent_pbe0": 8.49, "dielectric_dependent_pbe0_with_vibrations": 8.168}, "cations": {"Al": {"anions_around": 3.75, "median_bond_angstrom": 1.758}, "Si": {"anions_around": 3.973, "median_bond_angstrom": 1.624}}, "largest_force_left_ev_angstrom": 0.053, "structure_from_learned_potential": {"lattice_angstrom": [[12.165, 0.0, 0.0], [0.0, 12.165, 0.0], [0.0, 0.0, 12.165]], "sites_fractional": [["N", 0.8798, 0.0819, 0.9799], ["O", 0.2911, 0.2362, 0.792], ["N", 0.469, 0.0028, 0.0937], ["O", 0.2265, 0.7436, 0.2659], ["N", 0.7418, 0.4621, 0.4515], ["O", 0.557, 0.1716, 0.2105], ["O", 0.9935, 0.6603, 0.7279], ["Si", 0.8354, 0.3877, 0.9101], ["O", 0.0393, 0.4672, 0.2012], ["O", 0.8127, 0.8643, 0.5611], ["O", 0.4604, 0.1738, 0.5789], ["N", 0.2134, 0.7054, 0.4592], ["O", 0.4185, 0.363, 0.9314], ["O", 0.4335, 0.7792, 0.0412], ["Si", 0.2467, 0.7225, 0.7954], ["O", 0.3415, 0.6701, 0.8688], ["Si", 0.5689, 0.653, 0.6962], ["Si", 0.3091, 0.9594, 0.7889], ["O", 0.0788, 0.567, 0.5551], ["O", 0.1791, 0.1433, 0.9494], ["O", 0.2183, 0.2363, 0.1375], ["Si", 0.0892, 0.4271, 0.3197], ["Si", 0.4956, 0.2874, 0.2367], ["Si", 0.8734, 0.6117, 0.989], ["Si", 0.5761, 0.8918, 0.593], ["O", 0.0261, 0.2628, 0.0314], ["Si", 0.4222, 0.9072, 0.0194], ["O", 0.9544, 0.1888, 0.3826], ["O", 0.5322, 0.5435, 0.9858], ["Si", 0.5635, 0.0407, 0.1804], ["Si", 0.9073, 0.2013, 0.0454], ["Si", 0.0074, 0.7501, 0.8279], ["O", 0.2825, 0.0744, 0.538], ["O", 0.2216, 0.6533, 0.6864], ["O", 0.9276, 0.6344, 0.1065], ["O", 0.2068, 0.3558, 0.9482], ["Al", 0.7878, 0.9642, 0.2567], ["O", 0.4648, 0.3879, 0.6067], ["N", 0.7028, 0.4318, 0.8732], ["O", 0.3507, 0.9432, 0.9151], ["Si", 0.9803, 0.3018, 0.7159], ["O", 0.9684, 0.2455, 0.5943], ["Si", 0.759, 0.568, 0.538], ["N", 0.8597, 0.3137, 0.7884], ["O", 0.9788, 0.4191, 0.3979], ["Al", 0.8802, 0.9705, 0.8615], ["O", 0.2949, 0.5119, 0.5552], ["O", 0.8931, 0.1864, 0.1771], ["O", 0.8351, 0.0195, 0.7376], ["Si", 0.1822, 0.1602, 0.8174], ["Si", 0.9601, 0.5761, 0.2176], ["Si", 0.848, 0.1907, 0.3011], ["Al", 0.7125, 0.3275, 0.7677], ["O", 0.8481, 0.5305, 0.2726], ["O", 0.372, 0.2657, 0.2818], ["O", 0.981, 0.8776, 0.813], ["O", 0.6326, 0.2775, 0.5109], ["Si", 0.5375, 0.2763, 0.604], ["O", 0.0783, 0.0701, 0.499], ["O", 0.073, 0.2229, 0.7746], ["Si", 0.9664, 0.1443, 0.5065], ["Si", 0.6706, 0.3481, 0.4054], ["O", 0.8784, 0.935, 0.1529], ["O", 0.4941, 0.3674, 0.1297], ["O", 0.3543, 0.5337, 0.0661], ["O", 0.2214, 0.118, 0.3305], ["Si", 0.7584, 0.8061, 0.4547], ["Si", 0.1959, 0.0478, 0.441], ["O", 0.5609, 0.7859, 0.6707], ["O", 0.4532, 0.5931, 0.6762], ["O", 0.9188, 0.7084, 0.916], ["O", 0.0244, 0.4297, 0.7072], ["O", 0.6158, 0.8336, 0.4672], ["Si", 0.3072, 0.3521, 0.8577], ["O", 0.1585, 0.3165, 0.3254], ["Si", 0.2737, 0.8045, 0.3782], ["O", 0.9116, 0.4921, 0.9407], ["Si", 0.2046, 0.6117, 0.5627], ["O", 0.555, 0.9726, 0.3015], ["O", 0.1784, 0.5229, 0.3478], ["Si", 0.8093, 0.9815, 0.0505], ["O", 0.7801, 0.9045, 0.948], ["O", 0.6116, 0.6394, 0.8204], ["O", 0.6616, 0.9864, 0.6247], ["O", 0.7395, 0.6123, 0.9937], ["O", 0.4059, 0.0157, 0.716], ["Si", 0.1538, 0.6536, 0.338], ["O", 0.2836, 0.8398, 0.7424], ["O", 0.6551, 0.5917, 0.6166], ["Si", 0.1564, 0.253, 0.0215], ["O", 0.2026, 0.0374, 0.7722], ["Si", 0.2436, 0.2332, 0.2675], ["O", 0.4076, 0.8176, 0.364], ["O", 0.6026, 0.2623, 0.7177], ["N", 0.4707, 0.9537, 0.5238], ["O", 0.8242, 0.302, 0.0107], ["O", 0.7741, 0.0855, 0.327], ["O", 0.0263, 0.6611, 0.2984], ["Si", 0.849, 0.4314, 0.3619], ["Si", 0.4022, 0.0573, 0.5888], ["Si", 0.6504, 0.5526, 0.9149], ["Si", 0.9916, 0.5494, 0.6548], ["O", 0.782, 0.8501, 0.3371], ["Al", 0.4029, 0.6483, 0.9925], ["O", 0.8602, 0.0695, 0.5353], ["N", 0.7829, 0.311, 0.3282], ["Si", 0.5048, 0.9007, 0.3987], ["O", 0.777, 0.6775, 0.465], ["O", 0.6913, 0.0064, 0.1392], ["O", 0.1354, 0.7358, 0.8671], ["Si", 0.4455, 0.4432, 0.0344], ["Si", 0.7981, 0.9874, 0.6186], ["O", 0.2179, 0.9219, 0.4033], ["O", 0.8663, 0.5402, 0.6103], ["Si", 0.3819, 0.4823, 0.6512], ["O", 0.3177, 0.4445, 0.7625], ["O", 0.5619, 0.3569, 0.329]]}, "structure_after_r2scan": {"lattice_angstrom": [[11.953, 0.169, 0.127], [0.169, 11.883, 0.018], [0.127, 0.018, 12.417]], "sites_fractional": [["N", 0.8815, 0.077, 0.9886], ["O", 0.3035, 0.2232, 0.7971], ["N", 0.4713, 0.9957, 0.0981], ["O", 0.2302, 0.7515, 0.2704], ["N", 0.7311, 0.4755, 0.4392], ["O", 0.5531, 0.1651, 0.2198], ["O", 0.9827, 0.6642, 0.7103], ["Si", 0.8347, 0.3836, 0.9209], ["O", 0.0342, 0.483, 0.1892], ["O", 0.813, 0.8701, 0.5771], ["O", 0.4669, 0.1786, 0.5796], ["N", 0.2087, 0.7016, 0.4575], ["O", 0.4248, 0.3567, 0.9307], ["O", 0.4211, 0.7744, 0.0359], ["Si", 0.2427, 0.7124, 0.7924], ["O", 0.3247, 0.6488, 0.8731], ["Si", 0.5667, 0.6561, 0.6992], ["Si", 0.323, 0.9515, 0.7864], ["O", 0.0791, 0.5554, 0.5516], ["O", 0.1812, 0.1325, 0.9481], ["O", 0.2189, 0.2228, 0.1319], ["Si", 0.0811, 0.4366, 0.3043], ["Si", 0.4922, 0.2874, 0.2373], ["Si", 0.8675, 0.6162, 0.9875], ["Si", 0.5716, 0.8968, 0.5944], ["O", 0.0261, 0.2627, 0.0275], ["Si", 0.4259, 0.9058, 0.0177], ["O", 0.9454, 0.2021, 0.3941], ["O", 0.5251, 0.5428, 0.9856], ["Si", 0.5637, 0.0329, 0.1848], ["Si", 0.909, 0.1983, 0.0528], ["Si", 0.9953, 0.75, 0.8128], ["O", 0.2804, 0.0918, 0.5379], ["O", 0.2175, 0.6506, 0.6809], ["O", 0.9242, 0.6568, 0.0969], ["O", 0.2106, 0.349, 0.9458], ["Al", 0.7957, 0.9641, 0.2632], ["O", 0.4835, 0.3941, 0.6079], ["N", 0.7018, 0.4297, 0.8775], ["O", 0.373, 0.9492, 0.9071], ["Si", 0.9859, 0.3009, 0.7239], ["O", 0.9697, 0.2509, 0.6026], ["Si", 0.7601, 0.5658, 0.5384], ["N", 0.8677, 0.3084, 0.8029], ["O", 0.9687, 0.4358, 0.3822], ["Al", 0.8691, 0.9745, 0.8662], ["O", 0.3014, 0.5068, 0.5548], ["O", 0.9083, 0.1841, 0.1835], ["O", 0.8134, 0.0311, 0.7501], ["Si", 0.1901, 0.1509, 0.8192], ["Si", 0.9548, 0.5971, 0.2076], ["Si", 0.8503, 0.1983, 0.3018], ["Al", 0.7209, 0.3241, 0.774], ["O", 0.8381, 0.5531, 0.2599], ["O", 0.3634, 0.2726, 0.2757], ["O", 0.9661, 0.8808, 0.8026], ["O", 0.642, 0.2752, 0.4992], ["Si", 0.5531, 0.2757, 0.5991], ["O", 0.0741, 0.0713, 0.4987], ["O", 0.0831, 0.2183, 0.7736], ["Si", 0.9613, 0.1518, 0.5132], ["Si", 0.6664, 0.355, 0.3969], ["O", 0.8845, 0.925, 0.1581], ["O", 0.4998, 0.3606, 0.1266], ["O", 0.346, 0.5237, 0.0694], ["O", 0.2197, 0.1185, 0.331], ["Si", 0.7704, 0.8108, 0.4689], ["Si", 0.197, 0.0534, 0.4442], ["O", 0.5571, 0.7921, 0.6748], ["O", 0.4494, 0.5979, 0.6802], ["O", 0.9065, 0.7006, 0.8975], ["O", 0.0292, 0.4307, 0.716], ["O", 0.6233, 0.8315, 0.4748], ["Si", 0.3147, 0.3443, 0.8569], ["O", 0.1427, 0.3172, 0.3062], ["Si", 0.2792, 0.8011, 0.3839], ["O", 0.9093, 0.4885, 0.9553], ["Si", 0.2035, 0.606, 0.5601], ["O", 0.5589, 0.9594, 0.3013], ["O", 0.1755, 0.5259, 0.3353], ["Si", 0.8134, 0.9736, 0.0587], ["O", 0.7798, 0.8992, 0.9579], ["O", 0.6075, 0.6406, 0.821], ["O", 0.6514, 0.9964, 0.6255], ["O", 0.731, 0.6159, 0.9956], ["O", 0.4124, 0.0109, 0.7058], ["Si", 0.1509, 0.6605, 0.3348], ["O", 0.3017, 0.8265, 0.7493], ["O", 0.6562, 0.5954, 0.6186], ["Si", 0.1586, 0.2456, 0.0185], ["O", 0.2088, 0.0256, 0.7728], ["Si", 0.2375, 0.2312, 0.26], ["O", 0.4168, 0.8013, 0.3729], ["O", 0.6244, 0.2573, 0.7057], ["N", 0.4682, 0.9554, 0.5175], ["O", 0.8179, 0.2986, 0.0218], ["O", 0.7768, 0.091, 0.327], ["O", 0.0233, 0.6766, 0.2903], ["Si", 0.8382, 0.4489, 0.345], ["Si", 0.4021, 0.0639, 0.5844], ["Si", 0.6459, 0.5543, 0.9164], ["Si", 0.9888, 0.5434, 0.6503], ["O", 0.8, 0.8574, 0.355], ["Al", 0.389, 0.6407, 0.9937], ["O", 0.8538, 0.0792, 0.548], ["N", 0.7783, 0.3238, 0.3115], ["Si", 0.5097, 0.8921, 0.4013], ["O", 0.7991, 0.6802, 0.4795], ["O", 0.6961, 0.002, 0.1471], ["O", 0.1238, 0.7358, 0.853], ["Si", 0.4448, 0.4362, 0.0344], ["Si", 0.7897, 0.997, 0.6305], ["O", 0.2308, 0.9242, 0.4155], ["O", 0.8638, 0.5171, 0.6084], ["Si", 0.3873, 0.4813, 0.6518], ["O", 0.3233, 0.4347, 0.7594], ["O", 0.5518, 0.3601, 0.3291]]}, "run_times": ["r²SCAN and HSE06 on the channel's crystal in our DFT code (8 atoms): 28 s on 16 vCPUs (AMD EPYC).", "melt, quench and vibrations of the glass with PET-MAD, 6 runs (117 atoms): 2,857 to 3,039 s each on 4 vCPUs (AMD EPYC).", "r²SCAN relaxation of the glass in our DFT code, 6 runs (117 atoms): 100 to 266 s each on 16 vCPUs (AMD EPYC, Intel Xeon).", "levels of the glass in our DFT code, once with HSE06 and twice with dielectric-dependent PBE0, 6 runs (117 atoms): 205 to 927 s each on 16 vCPUs (AMD EPYC, Intel Xeon).", "melt and quench of the insulator on the channel with PET-MAD, 10 runs (265 atoms): 880 to 2,311 s each on 16 vCPUs (AMD EPYC, Intel Xeon).", "r²SCAN relaxation of the stack in our DFT code, 10 runs (265 atoms): 203 to 427 s each on 16 vCPUs (AMD EPYC, Intel Xeon)."]}